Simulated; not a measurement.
{"formula": "TaNbO5", "space_group": "P2_1/c", "property": "effective masses", "method": {"name": "r²SCAN without spin–orbit coupling or phonons, as the bare bands' conductivity masses, averaged over each edge's carriers at 300 K", "program": "The DFT code and BoltzTraP2 26.3.1", "known_error": "We have no test on bands as narrow as its holes', whose masses depend strongly on the functional, and whose real carriers often hop as small polarons, while in our tests the electrons' masses of 12 semiconductors were 8% off HSE06's."}, "notes": ["A carrier's mass is the harmonic mean over directions.", "The distance to the next band is the least at one k-point, among the states within 0.1 eV of the edge.", "The remaining notes are on the crystal's structure and ground state.", "Another structure of this formula, one from our own calculations in space group P-1, lies 86 meV per atom below the crystal.", "In a wide-gap oxide of Ti, V, Nb, Ta, Mo or W, the gap in r²SCAN is typically 0 to 15% below the measured edge of absorption, by our tests."], "structure": {"cell": {"a": 14.183, "b": 5.681, "c": 14.202, "beta": 120.06}, "sites": [["Ta", "4e", 0.1554, 0.2386, 0.0942], ["Ta", "4e", 0.3451, 0.7371, 0.939], ["Nb", "4e", 0.0554, 0.7433, 0.2032], ["Nb", "4e", 0.4451, 0.2425, 0.1478], ["O", "4e", 0.0054, 0.0227, 0.2433], ["O", "4e", 0.0767, 0.2439, 0.4438], ["O", "4e", 0.116, 0.0175, 0.6518], ["O", "4e", 0.1247, 0.5392, 0.6378], ["O", "4e", 0.1962, 0.7527, 0.3404], ["O", "4e", 0.3037, 0.2442, 0.6427], ["O", "4e", 0.383, 0.5199, 0.5362], ["O", "4e", 0.379, 0.0417, 0.5128], ["O", "4e", 0.422, 0.7368, 0.3658], ["O", "4e", 0.4955, 0.521, 0.2378]], "relaxed_in": "r²SCAN", "starting_structure": "a calculated one from the Materials Project"}, "values": {"electron_mass_mₑ": 0.96, "electron_masses_by_direction_mₑ": {"along b": 0.65, "at 4° from c": 1.1, "at 4° from the normal to the bc plane": 1.4}, "electron_density_of_states_mass_mₑ": 1.5, "effective_density_of_conduction_states_at_300_K_per_cm3": 4.5e+19, "conduction_bottom_at": "Γ", "distance_to_the_next_conduction_band_eV": 0.0, "hole_mass_mₑ": 4.1, "hole_masses_by_direction_mₑ": {"along b": 1.8, "along c": 7.0, "normal to the bc plane": 22}, "hole_density_of_states_mass_mₑ": 6.9, "effective_density_of_valence_states_at_300_K_per_cm3": 4.5e+20, "valence_top_at": "Γ", "distance_to_the_next_valence_band_eV": 0.0}, "ground_state": {"method": "r²SCAN", "program": "dft", "energy_above_hull_meV_per_atom": 89, "magnetic_order": "none"}, "notes_on_the_results": {"notes": ["Two bands meet at the conduction bottom, to within 5 meV."]}, "run_times": {"this_property": ["r²SCAN single point with band energies, 6 runs (56 atoms, 12 k-points): from 25 s (bands at 21 k-points) to 2.8 min (bands at 320 k-points) on 16 vCPUs (AMD EPYC), summing to 9.1 min.", "BoltzTraP2, band interpolation and Boltzmann transport (56 atoms, 22 bands, 412 irreducible k-points): 13 s on 4 vCPUs (AMD EPYC).", "Together these used 2.4 vCPU-hours."]}}